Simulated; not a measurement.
{"formula": "Cs3KPu2Br9", "space_group": "P-1", "property": "altermagnetism and spin splitting", "method": {"name": "r²SCAN+U (U = 1 eV on Pu)", "program": "dft", "known_error": "Its classing of a given order agreed with a second analysis for all 137 antiferromagnets in our tests, so it is as sure as the calculated order and structure."}, "notes": ["These values belong to the calculated collinear order, which may well not be the real one, and another order would have others.", "The values leave out spin–orbit coupling.", "The remaining notes are on the crystal's structure and ground state.", "In our tests, r²SCAN+U put plutonium's dihalides, Pu₂Cl₅ and Pu₂Br₅ 40 to 110 meV per atom below mixtures of the metal and the trihalide. That is doubtful, since a study of the phase diagram of Pu and PuCl₃ found no lower chloride (Los Alamos report LADC-5728).", "The moments on plutonium are the spins alone, without the orbital moment, which opposes the spin and is usually as large or larger. The real moments on plutonium, and their order, may be quite different, and in many such metals they vanish. With five 5f electrons plutonium's real moment is about 1 μB at most, and with six it is zero, so a larger spin here doesn't mean a larger real moment.", "An order of f orbitals can distort a crystal far more here than it really does.", "r²SCAN+U can choose the wrong magnetic order, or give one to a crystal that really has none."], "caution": "The crystal's structure or ground state is in some doubt; see the notes after the results.", "structure": {"cell": {"a": 8.283, "b": 8.41, "c": 10.395, "alpha": 90.08, "beta": 90.39, "gamma": 119.36}, "sites": [["Cs", "1a", 0, 0, 0], ["Cs", "2i", 0.3344, 0.6585, 0.3477], ["K", "1b", 0, 0, 0.5], ["Pu", "2i", 0.3312, 0.6712, 0.8316], ["Br", "1c", 0, 0.5, 0], ["Br", "1d", 0.5, 0, 0], ["Br", "1e", 0.5, 0.5, 0], ["Br", "2i", 0.1023, 0.7941, 0.7034], ["Br", "2i", 0.2086, 0.3599, 0.6635], ["Br", "2i", 0.3602, 0.1184, 0.337]], "relaxed_in": "r²SCAN+U (U = 1 eV on Pu)", "starting_structure": "a calculated one from the Alexandria database"}, "values": {"is_altermagnet": false, "largest_spin_moment_within_a_sphere_μB": 5.18}, "ground_state": {"method": "r²SCAN+U", "program": "dft", "energy_above_hull_meV_per_atom": 6, "magnetic_order": "antiferromagnetic", "kind_of_order_is_decided_in_this_method": false}, "notes_on_the_results": {"notes": ["In the calculated order, spins are opposed in half of the Pu–Pu pairs at 5.95 Å and in none at 6.01 Å. The real crystal's pattern can be another.", "It isn't an altermagnet, since a translation takes one spin's atoms to the other's, which makes the two spins' bands the same at every k-point. None of the orders that were searched is one.", "The remaining notes are on the crystal's structure and ground state.", "The crystal's relaxation began in space group P-3m1 with 15 atoms in the primitive cell, and didn't keep that symmetry.", "The lowest calculated mixture of competing phases rests on the fitted energy of Pu, with which that metal's compounds can be off by 1 eV for each of its atoms. Alloys and other metal-rich compounds of Pu are left out in r²SCAN+U, and one of them might lower the mixture.", "The magnetic order is undecided, since the lowest states are too close to rank with confidence.", "The ground state's Fermi level lies about 0.1 eV above a gap of about 0.9 eV, with 2 electrons between them for every 30 atoms, and about 0.1 eV below a gap of about 0.7 eV, with 2 holes between them for every 30 atoms.", "The crystal comes out as a metal with its U, which suits insulators: a U favours moments, and an order of charges or orbitals that would open a gap can be missed."]}}